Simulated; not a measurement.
{"formula": "NpHfSe4", "space_group": "Imma", "property": "relaxed structure and formation energy", "method": {"name": "r²SCAN+rVV10", "program": "dft", "known_error": "On compounds of Pa to Cm in our tests, with or without rVV10, it missed over 50 measured formation enthalpies by 0.07 to 0.08 eV per atom and 147 volumes by 2.2% on average."}, "notes": ["A learned potential took the relaxation's first steps, and DFT finished it. No distortion of lower symmetry was looked for, except any that an order of spins or orbitals brings, so the crystal may be unstable against one.", "The values with spin–orbit coupling rest on a further run, with no atom moved and the spins started along c. All the others leave it out. With Pa to Cm we haven't tested the coupling's effect on the formation energy against measurement, and it can differ much between functionals and between programs.", "The hull is built from a list of measured and predicted phases of these elements, in the same method. Most of those were relaxed by a learned potential and then loosely by DFT, which in a few left the potential's cell as it was.", "In our tests the cohesive energies of 22 transition metals missed by 0.4 eV per atom on average, and a compound carries its elements' errors in proportion.", "In our tests the cohesive energies of Th to Cm missed by up to 1 eV per atom.", "A label such as Se1 counts that element's sites, in the structure's order.", "Our list of phases has no other structure of this formula, so none was compared.", "A partly filled 5f shell has several states in r²SCAN, and a calculation can end in one that is up to 0.1 eV per atom above the lowest, with another gap and another ranking of the magnetic orders.", "The moments on neptunium are the spins alone, without the orbital moment, which opposes the spin and is usually as large or larger. The real moments on neptunium, and their order, may be quite different, or they may vanish.", "Neptunium has no stable isotope, so this crystal is radioactive.", "With spin–orbit coupling a gap in r²SCAN+rVV10 is usually too narrow, so it needn't be nearer the real one than the gap without.", "r²SCAN+rVV10 can choose the wrong magnetic order, or give one to a crystal that really has none."], "caution": "Some of these results are doubtful; see the notes after them.", "values": {"formation_energy_eV_per_atom": -1.521, "energy_above_hull_meV_per_atom": 73, "cohesive_energy_eV_per_atom": 5.26, "band_gap_eV": 0.97, "gap_is_direct": false, "least_direct_gap_eV": 1.06, "density_g_per_cm3": 7.0, "volume_Å3_per_atom": 28.93, "magnetic_order": "antiferromagnetic", "kind_of_order_is_decided_in_this_method": true, "net_moment_μB_per_formula_unit": 0.0, "formation_energy_with_spin_orbit_eV_per_atom": -1.516, "band_gap_with_spin_orbit_eV": 0.82, "dimensions_of_bonding": 3, "is_polar": false, "nearest_neighbours_Å": {"Hf–Se": 2.67, "Np–Se": 2.82}, "neighbours": {"Np": "6 Se (2 at 2.82 and 4 at 2.83 Å) [NpSe₆ octahedron, angles 85 to 95°]", "Hf": "6 Se (2 at 2.67 and 4 at 2.68 Å) [HfSe₆ octahedron]", "Se1": "2 Hf at 2.68 Å and 1 Np at 2.82 Å", "Se2": "1 Hf at 2.67 Å and 2 Np at 2.83 Å"}, "shortest_distances_of_other_pairs_Å": {"Hf–Hf": 3.79, "Np–Hf": 3.94}, "lowest_mixture_of_other_formulas": [{"formula": "HfSe2", "space_group": "P-3m1", "share_of_atoms": 0.5, "formation_energy_eV_per_atom": -1.545, "structure_is_from": "the Materials Project"}, {"formula": "NpSe2", "space_group": "Pbcm", "share_of_atoms": 0.5, "formation_energy_eV_per_atom": -1.643, "structure_is_by_analogy": true}], "energy_above_that_mixture_meV_per_atom": 73}, "structure": {"cell": {"a": 7.57, "b": 8.287, "c": 11.067}, "sites": [["Np", "4a", 0, 0, 0], ["Hf", "4c", 0.25, 0.25, 0.25], ["Se", "8h", 0, 0.0213, 0.2542], ["Se", "8i", 0.2536, 0.25, 0.0088]], "relaxed_in": "r²SCAN+rVV10", "before_relaxation": {"source": "a calculated one from the Alexandria database", "space_group": "Imma", "cell": {"a": 7.612, "b": 8.328, "c": 11.16}, "sites": [["Np", "4a", 0, 0, 0], ["Hf", "4c", 0.25, 0.25, 0.25], ["Se", "8h", 0, 0.0216, 0.2524], ["Se", "8i", 0.2498, 0.25, 0.0095]]}}, "notes_on_the_results": {"notes": ["Through its 6 Se, Np shares edges with 2 Np and 4 Hf. Through its 6 Se, Hf shares edges with 4 Np and 2 Hf.", "The formation energy is relative to α-Np, hcp Hf and trigonal Se.", "Its gap is called direct or indirect in the zone of the magnetic cell, which is twice as large as the crystal's primitive cell and folds its bands. r²SCAN puts the filled 5f levels of neptunium too high and the empty ones too low, so the real gap may be much wider than r²SCAN's.", "Its band edges weren't searched for again with spin–orbit coupling, so its gap with that may be too wide."]}, "run_times": {"relaxation_and_ground_state": ["The learned potential PET-OMat, first guess at the structure, which DFT may not use (12 atoms): 10 s on 4 vCPUs (AMD EPYC).", "r²SCAN+rVV10 single point, 2 runs (12 atoms, spin-polarised): 4.3 min (4×4×4 k-mesh, light settings) and 11 min (3×3×3 k-mesh) on 4 vCPUs (Intel Xeon).", "r²SCAN+rVV10 single point, 9 runs (spin-polarised): from 53 s (24 atoms, 36 k-points, light settings) to 8.4 min (24 atoms, 32 k-points, light settings) on 16 vCPUs, summing to 40 min.", "r²SCAN+rVV10 single point (24 atoms, 64 k-points, spin-polarised): 17 min on 32 vCPUs (Intel Xeon).", "r²SCAN+rVV10 relaxation, 2 runs (spin-polarised): 6.9 min (12 atoms, 72 k-points, 5 steps) and 17 min (24 atoms, 30 k-points, 6 steps) on 16 vCPUs (Intel Xeon).", "r²SCAN+rVV10 single point with band energies, with its SCF unconverged, 2 runs (24 atoms, 64 k-points, spin-polarised): 13 min (bands at 77 k-points) and 13 min (bands at 11 k-points) on 16 vCPUs (Intel Xeon).", "r²SCAN+rVV10 single point with band energies, 3 runs (24 atoms, spin-polarised): from 13 min (64 k-points, bands at 11 k-points) to 15 min (64 k-points, bands at 77 k-points) on 16 vCPUs (Intel Xeon), summing to 43 min.", "r²SCAN+rVV10+SOC single point with band energies (24 atoms, 24 k-points, bands at 12 k-points): 55 min on 32 vCPUs (Intel Xeon).", "Together these used 75 vCPU-hours."]}}